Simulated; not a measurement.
{"formula": "NH4(H3PO4)(H2PO4)", "space_group": "P2_1/c", "property": "refractive index and optical absorption", "method": {"name": "r²SCAN+rVV10 by independent particles, moved to HSE06's gap, without excitons, local fields, phonons or spin–orbit coupling", "program": "dft", "known_error": "In our tests on three crystals of molecules or rare-gas atoms the refractive index was 6 to 9% too high, partly because their relaxed cells are denser than the measured ones."}, "notes": ["The onsets rest on HSE06's gap, which is too narrow in such crystals, and leave out excitons, which lower a real edge and so take back much of that error, or reverse it. In our two tests, that gap lay 0.3 and 0.4 eV above the measured edge of absorption.", "The remaining notes are on the crystal's structure and ground state.", "In a crystal of molecules, the gap in r²SCAN+rVV10 was typically 35 to 45% narrower than by G₀W₀ in our tests."], "structure": {"cell": {"a": 10.004, "b": 7.602, "c": 9.542, "beta": 102.96}, "sites": [["N", "4e", 0.235, 0.2469, 0.003], ["H", "4e", 0.0742, 0.5069, 0.6825], ["H", "4e", 0.102, 0.7095, 0.0204], ["H", "4e", 0.1833, 0.2269, 0.0835], ["H", "4e", 0.2003, 0.1411, 0.4478], ["H", "4e", 0.2155, 0.1397, 0.9341], ["H", "4e", 0.2653, 0.5472, 0.2323], ["H", "4e", 0.3377, 0.239, 0.5469], ["H", "4e", 0.4193, 0.6864, 0.4854], ["H", "4e", 0.4269, 0.5244, 0.8337], ["P", "4e", 0.0753, 0.6985, 0.3005], ["P", "4e", 0.4446, 0.6933, 0.1948], ["O", "4e", 0.0722, 0.1273, 0.1961], ["O", "4e", 0.0733, 0.7012, 0.6629], ["O", "4e", 0.1093, 0.6614, 0.9243], ["O", "4e", 0.1739, 0.5443, 0.3225], ["O", "4e", 0.3353, 0.547, 0.1638], ["O", "4e", 0.4116, 0.6523, 0.5844], ["O", "4e", 0.4203, 0.1083, 0.3299], ["O", "4e", 0.4576, 0.7275, 0.8422]], "relaxed_in": "r²SCAN+rVV10", "starting_structure": "a measured one from the Crystallography Open Database"}, "values": {"refractive_index_at_long_wavelengths": 1.52, "electronic_permittivity": 2.3, "refractive_index_at_589_nm": 1.53, "refractive_index_at_589_nm_by_polarisation": {"at 37° from a": 1.49, "along b": 1.54, "at 24° from c": 1.55}, "birefringence_at_long_wavelengths": 0.055, "birefringence_at_589_nm": 0.056, "abbe_number": 90, "onset_of_direct_absorption_at_1_per_μm_eV": 8.4, "onset_above_band_gap_eV": 0.8, "onset_of_direct_absorption_at_10_per_μm_eV": 9.32, "direct_absorption_at_589_nm_per_μm": 0, "efficiency_of_an_ideal_solar_cell_0.5_μm_thick_by_direct_absorption_percent": 0.0}, "ground_state": {"method": "r²SCAN+rVV10", "program": "dft", "energy_above_hull_meV_per_atom": 0, "magnetic_order": "none"}, "notes_on_the_results": {"notes": ["Every transition is moved up by 1.29 eV, which makes the least direct gap 7.61 eV, as in HSE06. That is also its band gap, to within 0.02 eV.", "The transition across r²SCAN+rVV10's least direct gap, at Γ, is forbidden or nearly so: its Kane energy 2|p|²/m is under 0.01 eV. The first transition at that point whose mean Kane energy is 1 eV or more lies 1.37 eV higher.", "Direct absorption that is under 1 per μm, but can still matter in a thick piece, begins at the least direct gap of 7.61 eV.", "Some polarisation reaches 1 per μm at 8.16 eV, and at 8.71 eV all of them do, a spread of 0.55 eV. The first polarisation lies at 26° from a and the last at 37° from c, 88° apart.", "Up to 15 eV, the mean ε₂, smoothed by 0.1 eV, has a peak of 2.7 at 12.3 eV."]}, "run_times": {"this_property": ["HSE06 single point with band energies (80 atoms, 8 k-points, bands at 5 k-points): 42 s on 32 vCPUs (Intel Xeon).", "r²SCAN+rVV10 single point with independent-particle optics (80 atoms, 24 k-points, 12-point k-mesh for the optics, 335 bands, k·p interpolation between the k-points): 42 s on 16 vCPUs (AMD EPYC).", "r²SCAN+rVV10 single point with independent-particle optics (80 atoms, 24 k-points, 1 k-point for the optics, 133 empty bands): 26 s on 16 vCPUs (AMD EPYC).", "Together these used 41 vCPU-minutes."]}}